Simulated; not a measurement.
{"formula": "ZnIn2Se2S2", "space_group": "P1", "property": "orbital make-up of the electronic states", "method": {"name": "r²SCAN+rVV10, with Löwdin's projections of the states", "program": "our DFT code", "known_error": "In our tests on 61 crystals, our DFT code and VASP agreed within 0.05 eV on a centre and 1 point on a share nine times in ten, but another choice of orbitals often changes a share by 10 to 60% of itself, and typically moves a centre by 0.1 eV, or by 0.3 for an early metal's d and 0.7 for a metal's p."}, "notes": ["Our DFT code projects the states on free atoms' orbitals, made orthogonal by Löwdin's method, and our own script averages over energy, so counts and shares are approximate.", "A shell's centre is the mean energy of the middle 80% of its filled states, over all its element's atoms, and its marks are the means around their 10% and 90% points. Its count includes its share of the bonds, so a formally empty shell has one too.", "In our tests against measurement (in arXiv:1505.05245 and arXiv:2007.11150), r²SCAN put the d states of Zn and Cd 1.6 to 3.2 eV too high.", "Energies are from the valence-band top, and states are counted down to −17 eV. A shell may have gaps between its marks, so its centre is a mean and needn't be a level. Weight in a distant band can pull a mark far out, and the centre too.", "The shares of the highest filled and the lowest empty state are means over any states that are degenerate with them. Those within 0.3 eV can differ, since a flatter band nearby can outweigh that state.", "The rest of the states lies in shells that aren't named, such as most elements' outer s, or in no orbital, as between the atoms. Most metals' empty p shells aren't projected on, so their neighbours' counts and shares take in part of that weight.", "These states are calculated without spin–orbit coupling, which would split In 5p and Se 4p.", "The remaining notes are on the crystal's structure and ground state.", "The gap in r²SCAN+rVV10 is typically 20 to 30% too narrow, by our tests."], "structure": {"cell": {"a": 5.554, "b": 5.603, "c": 6.878, "alpha": 113.34, "beta": 113.83, "gamma": 89.97}, "sites": [["Zn", "1a", 0, 0, 0], ["In", "1a", 0.5019, 0.4864, 0.0034], ["In", "1a", 0.7421, 0.2404, 0.5018], ["Se", "1a", 0.1322, 0.6447, 0.7328], ["Se", "1a", 0.9236, 0.8591, 0.2698], ["S", "1a", 0.3499, 0.3689, 0.2528], ["S", "1a", 0.6189, 0.0925, 0.7507]], "relaxed_in": "r²SCAN+rVV10", "starting_structure": "a calculated one from the Open Quantum Materials Database"}, "values": {"filled_shells": {"Zn 3d": {"electrons_per_atom": 10.0, "centre_eV": -6.23, "lower_mark_eV": -6.4, "upper_mark_eV": -5.6}, "In 5s": {"electrons_per_atom": 1.0, "centre_eV": -6.09, "lower_mark_eV": -12.7, "upper_mark_eV": -3.5}, "In 5p": {"electrons_per_atom": 1.6, "centre_eV": null, "lower_mark_eV": null, "upper_mark_eV": -1.5}, "Se 4p": {"electrons_per_atom": 4.7, "centre_eV": -2.11, "lower_mark_eV": -5.0, "upper_mark_eV": -0.5}, "S 3p": {"electrons_per_atom": 4.8, "centre_eV": -2.44, "lower_mark_eV": -5.3, "upper_mark_eV": -0.7}}, "shares_within_0.3_eV_of_the_valence_band_top_percent": {"Se 4p": 59, "S 3p": 33, "In 5p": 2, "Zn 3d": 2, "the rest": 4}, "shares_within_0.3_eV_of_the_conduction_band_bottom_percent": {"In 5s": 37, "Se 4p": 19, "S 3p": 13, "In 5p": 1, "the rest": 30}, "shares_of_the_highest_filled_state_percent": {"Se 4p": 66, "S 3p": 27, "Zn 3d": 2, "In 5p": 2, "the rest": 3}, "shares_of_the_lowest_empty_state_percent": {"In 5s": 39, "Se 4p": 17, "S 3p": 10, "the rest": 34}}, "ground_state": {"method": "r²SCAN+rVV10", "program": "our DFT code", "energy_above_hull_meV_per_atom": 18, "magnetic_order": "none"}, "notes_on_the_results": {"notes": ["Part of In 5p lies far down, among the s bands, which pull its lower mark down to −12.6 eV, and can pull its centre too, which comes out at −5.39 eV, so neither is given as a value."]}, "run_times": {"this_property": ["Our DFT code, r²SCAN+rVV10 single point with density of states (7 atoms, 5×5×5 k-mesh, 1,210-point k-mesh for the density of states): 48 s on 16 vCPUs (AMD EPYC)."]}}